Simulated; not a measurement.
{"formula": "Mg2NiIn3", "space_group": "Cmcm", "property": "orbital make-up of the electronic states", "method": {"name": "r²SCAN, with Löwdin's projections of the states", "program": "our DFT code", "known_error": "In our tests on 61 crystals, our DFT code and VASP agreed within 0.05 eV on a centre and 1 point on a share nine times in ten, but another choice of orbitals often changes a share by 10 to 60% of itself, and typically moves a centre by 0.1 eV, or by 0.3 for an early metal's d and 0.7 for a metal's p."}, "notes": ["Our DFT code projects the states on free atoms' orbitals, made orthogonal by Löwdin's method, and our own script averages over energy, so counts and shares are approximate.", "A shell's centre is the mean energy of the middle 80% of its filled states, over all its element's atoms, and its marks are the means around their 10% and 90% points. Its count includes its share of the bonds, so a formally empty shell has one too.", "Energies are from the Fermi level, and states are counted down to −12 eV, or −17 for In 5s and In 5p. A shell may have gaps between its marks, so its centre is a mean and needn't be a level. Weight in a distant band can pull a mark far out, and the centre too.", "Densities of states are of both spins, and are converged to about 5%, except beside narrow peaks and in dips. Those at the Fermi level are averaged over about 0.1 eV, so beside a steep edge they take in its tail.", "The rest of the states lies in shells that aren't named, such as most elements' outer s, or in no orbital, as between the atoms. Most metals' empty p shells aren't projected on, so their neighbours' counts and shares take in part of that weight.", "These states are calculated without spin–orbit coupling, which would split In 5p."], "structure": {"cell": {"a": 12.17, "b": 7.245, "c": 5.852}, "sites": [["Mg", "8e", 0.1702, 0, 0], ["Ni", "4c", 0, 0.0972, 0.25], ["In", "4c", 0, 0.7482, 0.25], ["In", "8g", 0.1261, 0.3862, 0.25]], "relaxed_in": "r²SCAN", "starting_structure": "a calculated one from the Alexandria database"}, "values": {"filled_shells": {"Ni 3d": {"electrons_per_atom": 9.0, "centre_eV": -1.79, "lower_mark_eV": -2.7, "upper_mark_eV": -0.9}, "In 5s": {"electrons_per_atom": 1.3, "centre_eV": -5.34, "lower_mark_eV": -8.4, "upper_mark_eV": -1.8}, "In 5p": {"electrons_per_atom": 2.4, "centre_eV": -2.88, "lower_mark_eV": -6.8, "upper_mark_eV": -0.6}}, "states_at_the_fermi_level_per_eV_per_atom": 0.23, "mean_states_per_eV_per_atom_in_ranges_from_the_fermi_level": {"−1.5 to 0 eV": 0.62, "−0.3 to 0 eV": 0.31, "0 to 0.3 eV": 0.26, "0 to 1.5 eV": 0.32}, "shares_at_the_fermi_level_percent": {"In 5p": 55, "Ni 3d": 22, "In 5s": 10, "the rest": 14}, "states_at_the_fermi_level_per_eV_per_atom_of_its_element": {"Ni 3d": 0.3, "In 5s": 0.044, "In 5p": 0.25}}, "ground_state": {"method": "r²SCAN", "program": "our DFT code", "energy_above_hull_meV_per_atom": 50, "magnetic_order": "none"}, "notes_on_the_results": {"notes": ["Within 1.5 eV of the Fermi level the density of states, per eV and atom and averaged over about 0.1 eV, is highest (1.29) at the lower end of that range. Within 1.5 eV of the Fermi level it is lowest (0.23) at the Fermi level."]}, "run_times": {"this_property": ["Our DFT code, r²SCAN single point with density of states (12 atoms, 6×6×6 k-mesh, 11×11×11 k-mesh for the density of states): 35 s on 16 vCPUs (AMD EPYC)."]}}